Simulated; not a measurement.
{"formula": "MgCd2Se2S", "space_group": "Cmc2_1", "property": "point defect", "of": {"defect": "F on Se's site"}, "method": {"name": "HSE06 supercell at one k-point, with the atoms held where r²SCAN+rVV10 left them after a search in PBEsol, and corrected for its size", "program": "VASP 6.6.1, with our DFT code for the band gap and the permittivities, and pydefect 0.10.1 for the correction"}, "notes": ["Charges from +1 to −1 were calculated, in a supercell of 48 atoms whose images lie 10.0 Å apart. There, at one mean-value k-point, away from Γ, VASP relaxed 13 defect structures with PBEsol, and then, with r²SCAN+rVV10, the best at each charge that the defect held. A relaxation stops, often at its first step in the second functional, once it is predicted to gain under 4 meV more in the first or 8 meV in the second, and that gain is counted. One that runs out of steps may have up to 50 meV left. The size correction (after Kumagai and Oba) uses a static permittivity of 8.1 to 8.7 by axis.", "Only the nearest neighbours are listed, so longer bonds may be left out.", "The remaining notes are on the crystal's structure and ground state.", "The gap in r²SCAN+rVV10 is typically 20 to 30% too narrow, by our tests."], "caution": "Some of these results are doubtful; see the notes after them.", "structure": {"cell": {"a": 12.679, "b": 7.286, "c": 6.844}, "sites": [["Mg", "4a", 0, 0.153, 0], ["Cd", "8b", 0.1608, 0.3266, 0.4818], ["Se", "8b", 0.1607, 0.327, 0.869], ["S", "4a", 0, 0.1538, 0.3571]], "relaxed_in": "r²SCAN+rVV10", "starting_structure": "a calculated one from the Alexandria database"}, "values": {"host_band_gap_eV": 2.46, "stable_charges": null, "transition_levels": [{"charges": "+1/-1", "above_valence_band_eV": null, "below_conduction_band_eV": null}]}, "ground_state": {"method": "r²SCAN+rVV10", "program": "our DFT code", "energy_above_hull_meV_per_atom": 42, "magnetic_order": "none"}, "notes_on_the_results": {"notes": ["VASP then ran HSE06 on two of the defect's structures and on the perfect cell, with the atoms held. Those are the states that were stable in r²SCAN or might become so, and the hybrid hasn't tested any other charge. The valence-band top is the perfect cell's highest level, moved by r²SCAN's step from its k-point to the true top, and the gap of 2.5 eV is HSE06's by our DFT code.", "As the Fermi level rises through the gap, the defect's charge seems to go from +1 to −1. (+1/−1) isn't settled: at a charge of 0, the search for a trapped electron found only one that has at most a quarter of its orbital on any one atom, and whose depth this method can't give. Such a carrier can still be a small polaron that one atom shares with its neighbours. By r²SCAN or r²SCAN+rVV10, with the self-interaction taken out, most that we examined had over two thirds of their orbital on seven atoms. Whatever that state's energy, the charges +1 and −1 cross 2.18 eV above the valence-band top and 0.28 eV below the conduction-band bottom, so the donor level is at least that deep. The charge of −1 may not be stable at all, since the state at a charge of 0 may lie lower.", "Counting from the valence-band top, the study from r²SCAN+rVV10's energies, in the same gap, has (+1/−1) unsettled at 1.95 eV.", "At a charge of +1, it has 1 Mg at 1.90 Å and 2 Cd at 2.47 to 2.83 Å, where Se had 1 Mg at 2.56 Å and 3 Cd at 2.64 Å (of which 1 Cd is now 4.03 Å away), and lies 0.6 Å off the site, and one Cd atom has moved 0.8 Å away from the defect's site. At a charge of −1, it has 1 Mg at 1.85 Å and 2 Cd at 2.52 Å, where Se had 1 Mg at 2.56 Å and 3 Cd at 2.64 Å (of which 1 Cd is now 3.22 Å away), and lies 1.2 Å off the site, and 3 Cd atoms have moved 0.7 to 0.8 Å towards the defect's site.", "HSE06 often makes so wide a gap too narrow, by a few tenths of an eV or, in the widest, by over 2 eV, so levels may lie further from one edge or both than is given, and one just inside the true gap may be missed."], "on_the_method": {"known_error": "Twenty donors' levels were 0.13 eV from measured ones on average, but the eight deeper than 0.1 eV were 0.3 off and the worst 1.2."}}, "run_times": {"this_property": ["Our DFT code, r²SCAN single point, 2 runs (12 atoms): 14 s (36 k-points) and 30 s (120 k-points) on 4 vCPUs (AMD EPYC).", "Our DFT code, r²SCAN single point with band energies, 2 runs (12 atoms, 36 k-points): 13 s (bands at 4 k-points) and 38 s (bands at 55 k-points) on 4 vCPUs (AMD EPYC).", "Our DFT code, HSE06 single point with band energies (12 atoms, 36 k-points, bands at 1 k-point): 86 s on 16 vCPUs (AMD EPYC).", "Our DFT code, r²SCAN single point with band energies (12 atoms, 64 k-points, bands at 4 k-points): 12 s on 4 vCPUs (AMD EPYC 9R45).", "Our DFT code, r²SCAN DFPT Γ-point phonons, permittivity and Born charges with their ground state (12 atoms, 60 k-points, 5×5×5 k-mesh for the density and further k-points of its own for the field's response): 7.2 min on 4 vCPUs (Intel Xeon 6975P-C).", "pydefect, finite-size charge corrections, 22 runs: 2 to 4 s each on 4 vCPUs (AMD EPYC), summing to 60 s.", "Its runs, timed or not, include those on the perfect crystal, and the semilocal search for the defect's structures."]}}